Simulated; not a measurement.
{"formula": "Li2YbGeOS3", "space_group": "Cm", "property": "band gap", "method": {"name": "HSE06, without phonons or spin–orbit coupling, but for the values that name the coupling", "program": "dft", "known_error": "In our tests on two compounds of divalent ytterbium, HSE06's gap without spin–orbit coupling was 0.3 and 0.85 eV narrower than the measured one."}, "notes": ["The change that spin–orbit coupling makes to the gap is from HSE06 made self-consistent with it.", "HSE06 puts ytterbium's filled 4f levels too high, so a gap that starts from them is too narrow, and far too narrow with the coupling.", "Coordinates of k are in the reciprocal axes of the conventional cell.", "The remaining notes are on the crystal's structure and ground state.", "r²SCAN binds trivalent Yb too weakly, by about 0.6 eV for each Yb atom beyond its usual error, and divalent YbCl₂ by 0.4, in our tests against measurement.", "r²SCAN puts ytterbium's filled 4f states too high, so the real gap may be much wider than r²SCAN's.", "The ground state's two gaps alone don't show whether spin–orbit coupling has inverted the bands."], "structure": {"cell": {"a": 7.786, "b": 8.663, "c": 5.459, "beta": 130.12}, "sites": [["Li", "4b", 0, 0.2143, 0], ["Yb", "2a", 0.4239, 0, 0.4516], ["Ge", "2a", 0.9903, 0, 0.5644], ["O", "2a", 0.0652, 0, 0.9492], ["S", "2a", 0.6255, 0, 0.1333], ["S", "4b", 0.1337, 0.2115, 0.5314]], "relaxed_in": "r²SCAN", "starting_structure": "a calculated one from the Open Quantum Materials Database"}, "values": {"band_gap_eV": 2.38, "gap_type": "indirect, but nearly direct", "valence_top_at": "zone-boundary point k = (0.5, 0.5, −0.5)", "conduction_bottom_at": "zone-boundary point k = (1, 0, −0.5)", "least_direct_gap_eV": 2.4, "least_direct_gap_at": "zone-boundary point k = (1, 0, −0.5)", "band_gap_with_spin_orbit_eV": 1.79, "least_direct_gap_with_spin_orbit_eV": 1.81}, "ground_state": {"method": "r²SCAN", "program": "dft", "energy_above_hull_meV_per_atom": 104, "band_gap_eV": 0.51, "band_gap_with_spin_orbit_eV": 0.19, "magnetic_order": "none"}, "run_times": {"this_property": ["HSE06 single point with band energies, 2 runs (8 atoms): 84 s (96 k-points, bands at 7 k-points) and 2.1 min (5×5×5 k-mesh, bands at 10 k-points) on 16 vCPUs (Intel Xeon).", "HSE06+SOC single point with band energies (8 atoms, 96 k-points, bands at 3 k-points): 8.4 min on 16 vCPUs (Intel Xeon).", "Together these used 3.2 vCPU-hours."]}}